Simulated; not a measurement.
{"material": "amorphous SiO₂/largely crystalline HfO₂ with an oxide layer of 50% Dy and 50% Lu", "family": "dipole layers between amorphous silica and largely crystalline hafnia", "design": {"dopant": "Lu", "codopant": "Dy", "share": 50}, "added_cations_1e14_per_cm2": {"Dy": 3.63, "Lu": 3.63}, "method": "Learned potentials made this structure. NEP89 quenched the two films, and PET-MAD relaxed them, and then, with every mass set to 25 u, melted the middle of the stack at 5000 K, held it at 3200 K for 4.5 ps, cooled it to 1400 K in 9 ps and then to 100 K, and relaxed it. r²SCAN in our DFT code at 500 eV (PAW, Γ point, dipole correction) then relaxed it for up to 12 steps, towards 0.12 eV/Å. Atoms tagged 0 stayed where the potentials put them, and those tagged 2 moved as one body. The undoped stacks' and crystalline oxides' values were calculated beforehand in our DFT code, with the same PAW files. A threshold shift is the vacuum step of a blank, which is the same stack with a layer of HfO₂, less this stack's. The learned potential is poor for open 4f shells, so it melted Y in place of Dy, and only the DFT relaxation tells the two apart. There Dy is trivalent, with its 4f electrons held in the core, so their levels are left out of the gap.", "check_against_measurements": "This method missed its check: for six elements, differences between mean shifts were 0.32 V off, where 0.25 was allowed and predicting no change gives 0.44. That supports a large change's direction, and not its size. The other quantities are unchecked. Measured with Dy alone, in other stacks: about −0.25 V from a 1 nm cap, of which an unknown share reached the interface (Van Elshocht et al., Journal of Vacuum Science and Technology B 27, 209, 2009). No measured shift was compared for Lu.", "limits": "There is no silicon channel, gate metal or fixed charge, and the layer was put at the interface by hand. The potentials have no explicit long-range electrostatics. PET-MAD's energies favour large dipoles more than r²SCAN's do, so it probably exaggerates differences between layers. The slab's free faces can set its gap. The melt's height is fixed by an assumed volume for each oxide, which the added thickness mostly repeats.", "note": "This is one small glass. Its step scatters from glass to glass by 0.6 to 1.2 V, depending on the layer, so only the mean of many is a prediction. A state's shares are as our DFT code divides it among the atoms, and another division would give other shares.", "caution": "Some of these results are doubtful; see the notes after them.", "zero_of_the_shifts": "The blank only adds HfO₂ to HfO₂, which should shift nothing, yet its vacuum step lies 0.26 ± 0.05 V from that of the stack with no layer, for an unknown cause. So the zero of these shifts is unsure by about that much, and those from the blank were mostly more negative than the measured ones.", "threshold_shift_of_all_cells_V": {"mean": -0.386, "standard_error": 0.072, "cells": 128, "mean_from_the_stack_with_no_layer": -0.121}, "r2SCAN": {"vacuum_step_hafnia_less_silica_eV": -1.87, "slab_gap_eV": 4.188, "highest_filled_state_shares": {"O": 0.94, "Si": 0.03, "Hf": 0.0, "Lu": 0.01, "Dy": 0.01}, "lowest_empty_state_shares": {"O": 0.41, "Si": 0.0, "Hf": 0.59, "Lu": 0.0, "Dy": 0.0}, "threshold_shift_V": 0.016, "largest_force_left_eV_per_angstrom": 0.093, "dopants": {"Dy": {"effective_coordination_number": 5.92, "oxygen_bond_angstrom": 2.307, "share_of_its_oxygens_on_Si": 0.61, "share_of_its_oxygens_on_Hf": 0.57}, "Lu": {"effective_coordination_number": 4.93, "oxygen_bond_angstrom": 2.188, "share_of_its_oxygens_on_Si": 0.5, "share_of_its_oxygens_on_Hf": 0.5}}, "Si_O_Si_bridges": 39, "oxygens_on_one_Si": 18, "O_O_bonds": 0}, "structure_from_the_learned_potentials": {"cell_angstrom": [10.5, 10.5, 29.0], "elements": "O O O O O O O O O O Si O O Si O Si O Si Si Si O O Si O Si Si O O O O O O O O O Si Si Si Si O O O O Si Si Si Si O O O O O O Si O Si Si Si O Si Si O O O Si O O O O O O O Hf O O Hf O O O Hf Hf O Hf O Hf Hf Hf Hf O Hf O O Hf O O O Hf Hf Hf O O O O O O O O O O O O Hf Hf O Hf Hf O O O Hf O O Hf O O O O O Hf O O O O O O Hf O O Hf O O O O Hf Lu Dy O Dy O Lu O O Lu Dy O O O O O O Dy Lu O O", "tags": "00000010100110011001011100111000000101111111001101010010101110101011111111121122221111221121212211222221111222121122121111112121212212212211222211111111111111111111", "positions_angstrom": [[5.554, 1.892, 6.257], [6.562, 4.452, 5.749], [10.26, 9.547, 7.695], [0.335, 1.472, 8.814], [4.855, 10.169, 7.622], [3.696, 0.195, 5.281], [9.098, 2.665, 11.674], [0.95, 10.071, 5.368], [0.622, 9.835, 10.299], [6.982, 8.707, 7.723], [5.445, 3.518, 6.552], [3.548, 9.749, 17.078], [4.347, 0.474, 11.45], [2.313, 3.588, 6.185], [0.058, 5.784, 7.96], [3.551, 7.07, 9.623], [5.719, 8.982, 12.55], [0.138, 5.9, 6.346], [1.889, 1.726, 8.417], [8.011, 7.379, 15.023], [4.656, 7.613, 8.527], [2.451, 5.969, 9.034], [2.531, 10.342, 15.957], [8.235, 3.863, 9.483], [2.177, 0.62, 5.741], [10.296, 10.442, 9.023], [6.201, 5.205, 10.288], [4.005, 3.061, 11.989], [0.138, 0.045, 13.572], [8.821, 9.131, 5.664], [3.919, 3.954, 6.094], [5.776, 3.847, 8.142], [0.394, 7.495, 5.996], [2.238, 0.575, 7.35], [6.264, 9.827, 5.481], [5.733, 10.165, 11.424], [7.304, 8.705, 6.109], [3.321, 1.712, 11.33], [0.849, 5.813, 9.39], [1.725, 8.888, 12.3], [8.866, 0.085, 9.726], [3.978, 6.524, 11.061], [6.417, 7.391, 14.587], [1.416, 8.495, 10.752], [7.601, 5.665, 6.192], [6.919, 4.729, 8.946], [1.685, 10.31, 13.12], [8.496, 8.698, 15.819], [7.612, 5.646, 7.814], [0.282, 4.473, 10.163], [9.173, 5.46, 5.745], [8.891, 5.254, 11.684], [2.057, 3.175, 7.733], [10.387, 9.056, 6.152], [2.069, 1.19, 12.282], [5.102, 0.3, 6.138], [8.578, 5.307, 13.261], [5.566, 8.991, 8.488], [4.431, 6.858, 16.389], [3.39, 6.62, 15.104], [9.278, 4.004, 10.715], [7.103, 7.134, 5.655], [9.581, 4.498, 14.218], [1.957, 2.213, 5.319], [5.337, 8.55, 14.061], [1.336, 4.87, 5.835], [5.896, 9.457, 9.992], [8.755, 6.934, 13.646], [2.753, 8.477, 9.875], [0.578, 7.134, 10.388], [2.799, 1.78, 9.783], [6.899, 0.74, 11.786], [4.862, 3.059, 18.393], [6.108, 1.544, 17.884], [8.352, 7.005, 19.889], [1.291, 7.248, 22.186], [4.873, 1.737, 20.117], [8.373, 4.512, 19.785], [8.291, 5.882, 23.662], [10.041, 4.583, 23.291], [4.794, 1.999, 22.189], [4.794, 5.88, 23.658], [10.091, 5.585, 19.469], [8.174, 9.651, 19.777], [1.306, 2.97, 17.744], [8.226, 8.307, 18.25], [6.539, 9.832, 23.288], [6.544, 4.586, 23.289], [1.23, 1.647, 20.138], [6.465, 0.296, 19.531], [6.54, 8.359, 21.896], [1.613, 4.537, 19.12], [1.29, 1.997, 22.19], [1.18, 6.929, 20.091], [1.29, 8.688, 23.711], [8.289, 0.63, 23.666], [4.803, 8.227, 18.085], [10.049, 0.394, 19.564], [10.039, 9.834, 23.289], [3.042, 3.109, 21.905], [10.041, 3.109, 21.903], [8.288, 8.689, 23.708], [4.795, 3.439, 23.716], [3.064, 2.1, 18.37], [1.174, 9.442, 16.216], [4.848, 7.091, 19.972], [4.692, 4.614, 19.643], [4.788, 0.63, 23.661], [10.041, 8.359, 21.899], [3.041, 8.36, 21.899], [8.266, 1.332, 16.693], [8.291, 7.247, 22.184], [3.008, 5.905, 19.663], [10.156, 6.943, 17.863], [4.79, 7.248, 22.184], [3.042, 4.583, 23.291], [2.778, 10.238, 14.335], [1.292, 5.878, 23.66], [6.504, 6.934, 17.996], [6.633, 5.602, 19.561], [7.966, 0.88, 14.274], [3.996, 5.236, 14.352], [1.155, 8.339, 17.931], [2.898, 7.376, 18.287], [8.292, 3.44, 23.716], [8.292, 1.658, 19.922], [10.038, 5.83, 21.704], [5.543, 9.76, 15.08], [8.291, 1.997, 22.191], [4.647, 9.741, 19.539], [1.29, 3.437, 23.719], [3.034, 0.581, 21.705], [5.62, 2.237, 14.825], [3.041, 5.832, 21.705], [10.037, 0.581, 21.706], [3.016, 0.549, 19.65], [4.791, 8.688, 23.712], [6.538, 0.582, 21.705], [6.529, 0.782, 15.879], [6.547, 9.479, 17.803], [1.288, 0.629, 23.663], [6.543, 5.832, 21.701], [6.544, 3.11, 21.902], [3.04, 9.835, 23.289], [7.05, 2.4, 13.202], [3.314, 3.112, 14.948], [2.153, 1.418, 16.102], [9.738, 0.101, 15.709], [1.84, 6.621, 15.531], [5.013, 5.043, 11.952], [1.465, 9.735, 19.343], [1.492, 3.86, 15.99], [0.01, 5.418, 15.881], [5.98, 5.348, 16.027], [4.3, 3.863, 16.674], [10.357, 1.628, 17.966], [7.002, 4.674, 13.421], [3.9, 7.809, 14.088], [6.615, 4.228, 17.921], [8.152, 6.095, 16.004], [9.147, 0.509, 11.76], [8.38, 2.92, 18.175], [10.017, 4.277, 17.747], [9.846, 9.522, 17.975]]}, "structure_after_r2SCAN": {"cell_angstrom": [10.5, 10.5, 29.0], "elements": "O O O O O O O O O O Si O O Si O Si O Si Si Si O O Si O Si Si O O O O O O O O O Si Si Si Si O O O O Si Si Si Si O O O O O O Si O Si Si Si O Si Si O O O Si O O O O O O O Hf O O Hf O O O Hf Hf O Hf O Hf Hf Hf Hf O Hf O O Hf O O O Hf Hf Hf O O O O O O O O O O O O Hf Hf O Hf Hf O O O Hf O O Hf O O O O O Hf O O O O O O Hf O O Hf O O O O Hf Lu Dy O Dy O Lu O O Lu Dy O O O O O O Dy Lu O O", "tags": "00000010100110011001011100111000000101111111001101010010101110101011111111121122221111221121212211222221111222121122121111112121212212212211222211111111111111111111", "positions_angstrom": [[5.554, 1.892, 6.257], [6.562, 4.452, 5.749], [10.26, 9.547, 7.695], [0.335, 1.472, 8.814], [4.855, 10.169, 7.622], [3.696, 0.195, 5.281], [9.191, 2.66, 11.574], [0.95, 10.071, 5.368], [0.559, 9.799, 10.319], [6.982, 8.707, 7.723], [5.445, 3.518, 6.552], [3.524, 10.065, 16.967], [4.354, 0.565, 11.443], [2.313, 3.588, 6.185], [0.058, 5.784, 7.96], [3.497, 7.098, 9.537], [5.919, 9.202, 12.458], [0.138, 5.9, 6.346], [1.889, 1.726, 8.417], [8.04, 7.464, 14.732], [4.656, 7.613, 8.527], [2.461, 5.934, 8.977], [2.534, 10.448, 15.729], [8.219, 3.792, 9.402], [2.177, 0.62, 5.741], [10.296, 10.442, 9.023], [6.216, 5.228, 10.278], [3.813, 3.121, 11.999], [0.173, -0.043, 13.42], [8.821, 9.131, 5.664], [3.919, 3.954, 6.094], [5.776, 3.847, 8.142], [0.394, 7.495, 5.996], [2.238, 0.575, 7.35], [6.264, 9.827, 5.481], [5.779, 10.349, 11.315], [7.304, 8.705, 6.109], [3.27, 1.74, 11.288], [0.872, 5.777, 9.357], [1.811, 8.828, 12.196], [8.85, 0.096, 9.684], [3.902, 6.63, 11.003], [6.448, 7.464, 14.323], [1.397, 8.457, 10.676], [7.601, 5.665, 6.192], [6.919, 4.729, 8.946], [1.719, 10.257, 12.976], [8.505, 8.796, 15.502], [7.612, 5.646, 7.814], [0.333, 4.411, 10.102], [9.173, 5.46, 5.745], [8.835, 5.258, 11.45], [2.057, 3.175, 7.733], [10.387, 9.056, 6.152], [2.017, 1.173, 12.179], [5.102, 0.3, 6.138], [8.499, 5.404, 13.004], [5.566, 8.991, 8.488], [4.404, 6.909, 15.995], [3.376, 6.691, 14.707], [9.313, 3.963, 10.579], [7.103, 7.134, 5.655], [9.421, 4.471, 13.932], [1.957, 2.213, 5.319], [5.356, 8.619, 13.844], [1.336, 4.87, 5.835], [5.89, 9.529, 9.953], [8.786, 7.013, 13.348], [2.646, 8.488, 9.68], [0.59, 7.066, 10.382], [2.824, 1.798, 9.742], [6.901, 0.986, 11.552], [4.862, 3.13, 17.901], [6.017, 1.571, 17.391], [8.354, 7.065, 19.44], [1.303, 7.324, 21.691], [4.89, 1.823, 19.631], [8.382, 4.582, 19.323], [8.302, 5.958, 23.167], [10.053, 4.658, 22.796], [4.805, 2.074, 21.694], [4.805, 5.955, 23.163], [10.103, 5.623, 19.007], [8.187, 9.733, 19.359], [1.321, 3.024, 17.266], [8.218, 8.379, 17.836], [6.551, 9.907, 22.793], [6.556, 4.662, 22.794], [1.235, 1.76, 19.63], [6.482, 0.376, 19.078], [6.551, 8.435, 21.401], [1.63, 4.643, 18.637], [1.302, 2.073, 21.695], [1.172, 7.031, 19.586], [1.302, 8.764, 23.216], [8.301, 0.705, 23.17], [4.838, 8.314, 17.691], [10.076, 0.482, 19.111], [10.051, 9.909, 22.794], [3.054, 3.184, 21.41], [10.053, 3.185, 21.408], [8.3, 8.764, 23.213], [4.806, 3.515, 23.22], [3.065, 2.215, 17.934], [1.254, 9.472, 15.984], [4.876, 7.159, 19.504], [4.691, 4.704, 19.145], [4.799, 0.705, 23.166], [10.053, 8.434, 21.404], [3.053, 8.436, 21.404], [8.229, 1.307, 16.413], [8.302, 7.323, 21.689], [3.038, 5.969, 19.174], [10.15, 6.962, 17.421], [4.802, 7.323, 21.689], [3.054, 4.658, 22.796], [2.865, 10.232, 14.144], [1.304, 5.954, 23.164], [6.505, 6.999, 17.541], [6.641, 5.665, 19.083], [8.066, 0.91, 13.955], [3.978, 5.302, 13.979], [1.127, 8.353, 17.692], [2.932, 7.498, 17.862], [8.304, 3.516, 23.22], [8.308, 1.755, 19.46], [10.05, 5.906, 21.208], [5.427, 9.736, 14.982], [8.303, 2.072, 21.696], [4.711, 9.791, 19.197], [1.302, 3.512, 23.223], [3.045, 0.657, 21.209], [5.704, 2.287, 14.447], [3.053, 5.908, 21.21], [10.048, 0.656, 21.21], [3.062, 0.586, 19.115], [4.802, 8.763, 23.217], [6.55, 0.657, 21.21], [6.549, 0.808, 15.49], [6.56, 9.541, 17.422], [1.3, 0.704, 23.168], [6.554, 5.907, 21.206], [6.556, 3.186, 21.406], [3.051, 9.91, 22.794], [7.259, 2.575, 12.958], [3.305, 3.137, 14.461], [2.08, 1.508, 15.708], [9.819, 0.185, 15.493], [1.819, 6.698, 15.066], [4.899, 5.11, 11.857], [1.436, 9.808, 19.042], [1.507, 3.947, 15.52], [0.02, 5.489, 15.472], [5.984, 5.412, 15.586], [4.311, 3.91, 16.188], [10.402, 1.629, 17.436], [6.907, 4.865, 13.242], [3.953, 7.848, 13.69], [6.63, 4.276, 17.46], [8.195, 6.168, 15.677], [9.155, 0.484, 11.716], [8.393, 2.996, 17.718], [10.046, 4.303, 17.305], [9.866, 9.552, 17.609]]}, "notes_on_the_results": {"known_limit": "Where our DFT code holds a lanthanide's 4f shell in the core, it uses pslibrary's PAW files with an added f projector. That projector was set by agreement with VASP, so a repeat in VASP isn't wholly independent. "}, "run_times": ["melt and quench of 2 cells with the learned potential PET-MAD, 64 runs (164 atoms): 3,044 to 5,144 s each on 4 vCPUs (AMD EPYC).", "r²SCAN relaxation in our DFT code, 128 runs (164 atoms): 127 to 1,263 s each on 16 vCPUs (AMD EPYC, Intel Xeon).", "HSE06 single point in our DFT code, 4 runs (164 atoms): 567 to 900 s each on 16 vCPUs (AMD EPYC)."]}